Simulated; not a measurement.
{"step": "SiBr* → Br* + Si*", "face": "NbSi₂(10-12)", "about": "Part of a network of reactions for the thermal atomic layer deposition of NbSi2 on itself. The slab was cut from the crystal at rev-vdW-DF2's lattice (a = 4.810, c = 6.607 Å), and is 7.6 Å thick, with its lowest 52% of atoms held and Si outermost. In rev-vdW-DF2 it had the lowest surface energy, by only 1 to 3%, of 24 endings of 6 low-index faces that aren't polar, each in its smallest cell, at chemical potentials midway between those of the film's equilibria with its two neighbouring solids. In rev-vdW-DF2's tests of this slab with Cl, CO and an adatom, a finer k-mesh than the energies' moved an energy of adsorption by up to 0.006 eV (0.5%), a wider cell (where the site was the same) by 0.01 eV (1.0%), and more held layers by 0.03 eV (2.5%), where the percentages are of those energies' mean size.", "method": "Plane-wave PAW DFT in our DFT code. rev-vdW-DF2 made the structures and vibrations, from starts that learned potentials proposed, and r²SCAN+rVV10, optB88-vdW and RPBE are single points on those structures. optB88-vdW is close kin to rev-vdW-DF2, so their agreement shows little, and RPBE has no dispersion, so it binds large fragments too weakly. A star marks what is adsorbed. Each fragment is alone in its cell on a clean face, where a film that grows is crowded and rough. Energies are electronic, with no zero-point energy unless they say so. The slab is Nb27Si60, with its lowest 45 atoms held, in a cell of 1.53 nm² by 25 Å, with a dipole correction. Its k-mesh is 2×2 shifted for structures and 3×3 shifted for energies, which are extrapolated from a Gaussian smearing of 0.2 eV. Each energy had a search for lower electronic states. rev-vdW-DF2's also tested for a magnet, and the other methods have spin only where it found one. Wavenumbers are with the slab held still, so by the reduced mass the stretch of a bond to one of its atoms is too low, by up to about half where that atom is much the lighter. Reactants and products are each at their lowest found, and apart, from runs that aren't among those timed here. Atoms count as bonded within 1.22 times the sum of their covalent radii plus 0.1 Å, and hollows of different stacking aren't told apart.", "search": "The learned potential PET-MAD began 18 scans and 40 guesses with the bonds half made, and refined the lowest, which it also tried at 24 other places. Another learned potential climbed from 32 copies of the lowest tops. A second search began from a low pose of SiBr* that DFT had relaxed, and DFT also tried pulling that apart. DFT tried 3 of the lowest paths, and a lower one may exist. Moves between sites and conformers are taken to be faster than the step. One calculator jumped between all these structures, which is the likely cause of any warning on its trajectory's energy.", "known_errors": ["Against 15 barriers of small molecules on Ru, Rh, Ir and NiAl, derived from measurements (three are those of functionals that match molecular beams, one of them RPBE), the mean absolute error was 0.41 eV (46% of the mean size) in rev-vdW-DF2, 0.50 (55%) in r²SCAN+rVV10, 0.35 (39%) in optB88-vdW and 0.16 (18%) in RPBE. On average rev-vdW-DF2 put the 7 from the gas 0.56 eV (77%) too low, the 5 splittings on the surface 0.29 eV (31%) too low and the 3 recombinations 0.28 eV (22%) too high. In rev-vdW-DF2, 29 differences between them of over 0.2 eV (0.87 on average) were 58% off, and 86% had the right sign. So rev-vdW-DF2 missed our pass mark (0.2 eV and 25%, with differences under 50% off and 85% right in sign). RPBE met it. Trends between faces are barely tested. No measured case had a halogen, a precursor or a large ligand, or was on Mo or a silicide.", "A random 162 steps were searched again on PET-MAD alone, about three times as hard and from another seed. In rev-vdW-DF2 its top was over 0.1 eV lower (about 14% of a typical barrier) in 24, and that much higher in 11. Only 10 of the lower ones were converged saddles that lead to the products, and those were at most 0.5 eV lower.", "As a test of the program alone, VASP made r²SCAN+rVV10 single points on the same structures for 1099 steps of smaller fragments without spin. Its barriers differed from our DFT code's by a mean 0.004 eV (0.6% of their mean size), and by at most 0.03."], "outcome": "On the lowest proposed path DFT found no saddle, and its start relaxed straight to the products. The top is no stationary point: DFT relaxed it with its reacting coordinates held where PET-MAD's path was highest, and with springs on any other bond within the adsorbate that was about to part.", "top_above_the_reactants_eV": {"rev-vdW-DF2": 0.52, "r²SCAN+rVV10": 0.72, "optB88-vdW": 0.55, "RPBE": 0.74, "range": "0.22 eV, 35% of their mean size (0.20 eV without RPBE)"}, "reaction_energy_eV": {"rev-vdW-DF2": -0.17, "r²SCAN+rVV10": -0.18, "optB88-vdW": -0.22, "RPBE": -0.07, "range": "0.15 eV, 94% of their mean size (0.05 eV without RPBE)", "signs": "agree"}, "rates": {"about": "By transition-state theory, at kT/h over the highest in free energy of the top and the two sides, with no tunnelling, diffusion or count of equivalent paths. Where two fragments meet, a constant is per site, and is to be multiplied by both coverages. The adsorbate's atoms vibrate harmonically on a rigid slab, with imaginary modes and those under 50 cm⁻¹ raised to that, which understates the entropy of what is loosely bound.", "°C": [200, 300, 400], "forward": {"rev-vdW-DF2_zero_point_change_to_the_top_eV": -0.02, "rev-vdW-DF2_prefactor_over_the_top_at_300_°C_per_s": "2.7e+12", "log10_rate_constant_per_s": {"rev-vdW-DF2": [7.1, 8.0, 8.7], "r²SCAN+rVV10": [4.9, 6.3, 7.2], "optB88-vdW": [6.8, 7.8, 8.5], "RPBE": [4.8, 6.1, 7.1], "range": [2.3, 1.9, 1.6], "range_without_RPBE": [2.2, 1.7, 1.5]}}, "backward": {"rev-vdW-DF2_zero_point_change_to_the_top_eV": -0.02, "rev-vdW-DF2_prefactor_over_the_top_at_300_°C_per_s": "5.2e+12", "log10_rate_constant_per_s": {"rev-vdW-DF2": [5.5, 6.8, 7.7], "r²SCAN+rVV10": [3.3, 5.0, 6.1], "optB88-vdW": [4.7, 6.1, 7.1], "RPBE": [4.3, 5.8, 6.8], "range": [2.2, 1.8, 1.6], "range_without_RPBE": [2.2, 1.8, 1.6]}}}, "in_rev-vdW-DF2": {"apart": {"SiBr*": "Si to 2 Nb and 2 Si", "Br*": "Br to 1 Nb and 1 Si", "Si*": "Si to 1 Nb and 3 Si"}, "along_the_path": {"top": {"eV_against_the_top_on_the_structures_mesh": 0.0, "parting_Si1–Br2_Å": 2.68, "bonded": "Si to 2 Nb and 2 Si; Br to 1 Nb and 1 Si"}, "after": {"eV_against_the_top_on_the_structures_mesh": -0.18, "parting_Si1–Br2_Å": 3.5, "bonded": "Si to 2 Nb and 2 Si; Br to 2 Nb"}}, "at_the_top": {"bonds_to_the_slab_Å": {"Si1–Si(s)": [2.42, 2.52], "Si1–Nb(s)": [2.73, 2.78], "Br2–Si(s)": [2.82], "Br2–Nb(s)": [2.87]}, "own_bonds_Å": {"Si1–Br2": 2.68}, "bader_charge_e": -0.49, "bader_charges_e": {"Si1": 0.0, "Br2": -0.49}, "work_function_eV": {"clean": 4.98, "with_it": 4.99}, "d_band_centre_of_the_bonded_atoms_when_clean_eV": 0.6, "largest_move_of_a_slab_atom_Å": 0.18, "wavenumbers_cm-1": "13 59 120 168 201 222", "structure_Å": "Si1 0.00 0.00 0.54; Br2 0.60 -2.39 1.60; Nb(s) -1.78 -0.60 -1.51; Nb(s) 1.22 -1.78 -1.13; Si(s) -1.00 1.96 -0.69; Si(s) 2.13 0.70 -0.36; Si(s) -1.31 -2.92 -0.39"}}, "notes": ["Another path has a saddle in rev-vdW-DF2, at +0.16 eV from this top."], "run_times": ["a search for a fragment's poses with the learned potential PET-MAD (89 atoms): 183 s on 16 vCPUs (AMD EPYC).", "a search for a step's saddles with the learned potential PET-MAD, 2 runs (89 atoms): 436 to 481 s each on 16 vCPUs (AMD EPYC, Intel Xeon).", "rev-vdW-DF2 search for a saddle and its ends in our DFT code, with the learned potential PET-MAD choosing the steps, 4 runs (89 atoms): 280 to 2,178 s each on 16 vCPUs (AMD EPYC, Intel Xeon).", "rev-vdW-DF2 relaxation of a slab in our DFT code (87 atoms): 33 s on 16 vCPUs (AMD EPYC).", "rev-vdW-DF2 single point on a slab in our DFT code, with a search for lower electronic states, 3 runs (87 to 89 atoms): 16 to 175 s each on 16 vCPUs (AMD EPYC).", "r²SCAN+rVV10 single point on a slab in our DFT code, with a search for lower electronic states, 2 runs (87 to 89 atoms): 89 to 115 s each on 16 vCPUs (AMD EPYC).", "optB88-vdW single point on a slab in our DFT code, with a search for lower electronic states, 2 runs (87 to 89 atoms): 44 to 48 s each on 16 vCPUs (AMD EPYC).", "RPBE single point on a slab in our DFT code, with a search for lower electronic states, 2 runs (87 to 89 atoms): 24 to 26 s each on 16 vCPUs (AMD EPYC).", "searches for saddles and their ends with a learned potential, and not DFT (89 atoms): 37 s on one shared H100.", "rev-vdW-DF2 force constants of an adsorbate by finite differences in our DFT code (89 atoms): 121 s on 16 vCPUs (AMD EPYC)."]}